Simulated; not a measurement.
{"formula": "LuMoO4", "space_group": "C2/c", "property": "a calculation that gave no result", "of": {"calculation": "a search for hops corrected by DFT", "settings": {"ion": "O", "by": "vacancy", "directions": 1}}, "method": {"name": "a search for hops corrected by DFT, for the crystal as relaxed in r²SCAN+U (U = 2.7 eV on Mo)", "program": "UPET 0.3.1, and the DFT code"}, "notes": ["The remaining notes are on the crystal's structure and ground state.", "The gap in r²SCAN+U may be too narrow, but a U on Mo or W can also open a gap in a crystal that is really a metal.", "r²SCAN+U can choose the wrong magnetic order, or give one to a crystal that really has none.", "A U can give moments to a compound with one d electron that really has none, as it does the metal SrVO₃, and VO₂, whose ions really pair."], "caution": "Some of these results are doubtful; see the notes after them.", "structure": {"cell": {"a": 6.89, "b": 10.843, "c": 5.028, "beta": 131.41}, "sites": [["Lu", "4e", 0, 0.1317, 0.25], ["Mo", "4e", 0, 0.6018, 0.25], ["O", "8f", 0.1508, 0.2924, 0.6428], ["O", "8f", 0.2458, 0.4664, 0.2129]], "relaxed_in": "r²SCAN+U (U = 2.7 eV on Mo)", "starting_structure": "a calculated one from the Alexandria database"}, "ground_state": {"method": "r²SCAN+U", "program": "dft", "energy_above_hull_meV_per_atom": 0, "magnetic_order": "antiferromagnetic"}, "notes_on_the_results": {"notes": ["Those differ slightly, which adds to the error of any difference between the runs, and can by itself fail a check.", "No barrier is given for O by vacancies, since DFT didn't settle the saddle in 10 steps from the learned potential's structure. The search ran in the learned potential PET-OMat, in a supercell of 96 atoms that repeats every 10.1 Å, with the crystal's lattice held. The vacancy is made by removing O²⁻, against a uniform background charge. As the potential relaxes it in this supercell, without DFT, the vacancy is lowest at O1. It is 0.16 eV higher at O2. In r²SCAN+U, O1 is the lowest, and O2 is 0.03 eV higher. Energies are counted from the vacancy's lowest form, and the potential's values, in the same supercell, are in brackets. Those values and all of the potential's other figures below come from structures that the potential relaxed and DFT didn't. The vacancy's hop calculated in r²SCAN+U is one from O2 to O2, of 2.62 Å in the bc plane, with its saddle at 2.18 eV (0.61). DFT's steps broke off before they had settled the saddle at 2.18 eV, so that energy is only the last step's, and is no result. The potential's own energies, on structures that it relaxed and DFT didn't, give 0.61 eV in this supercell. Taken as they stand, DFT's give a path along c at 2.18 eV. That figure comes from a run that broke down, so it is no result. In the supercell the potential has 0.61 eV for the saddle that limits its own easiest path, and on the same structures, with no atom moved, a second potential, MACE-MPA-0, has 0.53 eV.", "The remaining notes are on the crystal's structure and ground state.", "A U works against bonds between atoms of Mo or W, and favours moments in their place. In this crystal, atoms of Mo or W have moments, and their polyhedra share edges or faces. Not all such neighbours really bond. But if these do, their moments, their couplings and the gap may be false, and a form with shorter bonds may be more stable. An oxide may also seem much more stable than it is: of 36 with such moments, the U lowered the energy above the hull in 28, and by over 100 meV per atom in 11."]}, "run_times": {"this_calculation": ["The learned potential PET-OMat, relaxations and nudged elastic bands for a vacancy's hops, then single points of the smaller cell in MACE-MPA-0 (95 atoms, at least 9 paths, minima and saddles relaxed again with 191 atoms): 9.1 min on 16 vCPUs (AMD EPYC).", "The learned potential PET-OMat, finite-difference Hessian to precondition DFT's steps, 3 runs (95 atoms): 2.1 to 2.2 min each on 4 vCPUs (AMD EPYC), summing to 6.5 min.", "r²SCAN+U single point, 6 runs (95 atoms, 1 k-point, spin-polarised, charged cell): 2.2 to 3.2 min each on 16 vCPUs (AMD EPYC), summing to 16 min.", "r²SCAN+U single point, 19 runs (95 atoms, 1 k-point, spin-polarised, charged cell): 29 s to 1.9 min each on 16 vCPUs (AMD EPYC), summing to 14 min.", "Together these used 11 vCPU-hours."]}}